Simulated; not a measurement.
{"formula": "Ba3Tb2O5Cl2", "space_group": "I4/mmm", "property": "phonon spectrum", "method": {"name": "harmonic phonons by finite displacements in r²SCAN", "program": "Our DFT code for the forces and phonopy 4.13 for the interpolation, with our own scripts for the force constants and sums", "known_error": "In our tests of r²SCAN, 11 of 136 crystals with a measured structure had an imaginary mode, and in 7 crystals whose lowest mode was at 20i to 73i cm⁻¹, VASP's lay within 9 cm⁻¹ of it."}, "notes": ["The force constants are from frozen waves at 4 distinct wavevectors, on a superlattice that is at least 8 Å across.", "The LO–TO splitting is from Born charges and ε∞ found by perturbation theory in our DFT code with r²SCAN.", "The optical frequencies at Γ are without the shift of the longitudinal modes.", "The zone's boundary is listed only where a wave doubles the cell.", "The dispersion's lines are in the reciprocal axes of the conventional cell, and run from Γ up to the wave that doubles the primitive cell. A point with * is interpolated, which is least sure for the lowest branches, and can make a real mode imaginary. At ζ = 0 the longitudinal modes have their shift for that direction. On a superlattice under 10 Å across, a low mode with * can be off by half or more, as one was in our test of HfVGe.", "A negative frequency is an imaginary one.", "Wavevectors q are in the reciprocal axes of the conventional cell.", "Our tests of these vibrations against measurement had no crystal with a partly filled 4f shell in the core.", "The remaining notes are on the crystal's structure and ground state.", "Tb is calculated as trivalent, with its 4f electrons held in the core, so their moment and levels are left out. Its PAW file is pslibrary's, regenerated with an added f projector that was set by agreement with VASP.", "Tb's filled 4f level can really lie above the anions' bands, and narrow the gap greatly.", "The gap in r²SCAN is usually too narrow, unless a real 4f level lies inside it."], "caution": "Some of these results are doubtful; see the notes after them.", "structure": {"cell": {"a": 4.444, "c": 24.975}, "sites": [["Ba", "2a", 0, 0, 0], ["Ba", "4e", 0, 0, 0.162], ["Tb", "4e", 0, 0, 0.4141], ["O", "2b", 0, 0, 0.5], ["O", "8g", 0, 0.5, 0.0975], ["Cl", "4e", 0, 0, 0.2944]], "relaxed_in": "r²SCAN", "starting_structure": "a calculated one from the Open Quantum Materials Database"}, "values": {"has_imaginary_modes": true, "most_imaginary_frequency_cm-1": -102, "most_imaginary_at": "q = (1/2, 1/2, 0)", "highest_frequency_cm-1": 721, "optical_frequencies_at_gamma_cm-1": [-57, -57, 44, 44, 67, 95, 98, 98, 114, 114, 119, 123, 123, 137, 137, 147, 147, 166, 169, 169, 182, 191, 203, 203, 205, 205, 297, 374, 465, 465, 465, 465, 686], "highest_longitudinal_frequency_at_gamma_cm-1": 721, "frequencies_at_zone_boundary_cm-1": {"q = (1/2, 1/2, 0)": [-102, -102, -20, -14, 20, 41, 54, 87, 89, 96, 96, 98, 100, 110, 116, 124, 136, 143, 169, 170, 182, 192, 192, 208, 208, 210, 211, 267, 267, 366, 376, 518, 519, 576, 666, 708], "q = (1/2, 0, 1/2)": [-62, -36, 22, 41, 70, 84, 85, 90, 90, 99, 110, 112, 123, 125, 126, 128, 134, 150, 160, 171, 173, 178, 180, 218, 233, 236, 237, 248, 290, 304, 333, 458, 458, 562, 625, 693], "q = (0, 0, 1)": [-57, -57, 21, 21, 36, 36, 42, 74, 98, 101, 101, 110, 110, 123, 125, 125, 137, 137, 147, 147, 167, 169, 182, 190, 203, 203, 205, 205, 208, 361, 374, 465, 465, 465, 465, 720]}, "dispersion_cm-1": {"(ζ, 0, 0)": {"ζ = 0": [-57, 0, 0, 0, 27, 44, 44, 67, 95, 98, 101, 114, 114, 119, 123, 135, 137, 137, 147, 148, 166, 169, 169, 182, 191, 203, 203, 205, 297, 305, 374, 465, 465, 465, 560, 686], "ζ = 1/2*": [-62, -36, 23, 41, 70, 84, 85, 90, 90, 99, 110, 115, 118, 125, 126, 128, 137, 150, 160, 169, 174, 178, 180, 218, 233, 235, 237, 248, 290, 304, 333, 458, 458, 562, 625, 693], "ζ = 1": [-57, -57, 21, 21, 36, 36, 42, 74, 98, 101, 101, 110, 110, 123, 125, 125, 137, 137, 147, 147, 167, 169, 182, 190, 203, 203, 205, 205, 208, 361, 374, 465, 465, 465, 465, 720]}, "(ζ, ζ, 0)": {"ζ = 0": [-57, 0, 0, 0, 27, 44, 44, 67, 95, 98, 101, 114, 114, 119, 123, 135, 137, 137, 147, 148, 166, 169, 169, 182, 191, 203, 203, 205, 297, 305, 374, 465, 465, 465, 560, 686], "ζ = 1/4*": [-58, 10, 18, 37, 48, 57, 73, 81, 93, 98, 111, 116, 123, 124, 129, 135, 139, 140, 161, 162, 164, 173, 181, 189, 192, 198, 239, 251, 306, 323, 348, 489, 489, 541, 612, 688], "ζ = 1/2": [-102, -102, -20, -14, 20, 41, 54, 87, 89, 96, 96, 98, 100, 110, 116, 124, 136, 143, 169, 170, 182, 192, 192, 208, 208, 210, 211, 267, 267, 366, 376, 518, 519, 576, 666, 708]}, "(0, 0, ζ)": {"ζ = 0": [-57, -57, 0, 0, 0, 44, 44, 95, 97, 98, 98, 114, 114, 119, 123, 123, 137, 137, 147, 147, 166, 169, 182, 191, 203, 203, 205, 205, 208, 361, 374, 465, 465, 465, 465, 721], "ζ = 1/2*": [-57, -57, 13, 13, 27, 41, 41, 85, 98, 99, 99, 112, 112, 122, 124, 124, 137, 137, 147, 147, 166, 169, 182, 190, 203, 203, 205, 205, 208, 361, 374, 465, 465, 465, 465, 720], "ζ = 1": [-57, -57, 21, 21, 36, 36, 42, 74, 98, 101, 101, 110, 110, 123, 125, 125, 137, 137, 147, 147, 167, 169, 182, 190, 203, 203, 205, 205, 208, 361, 374, 465, 465, 465, 465, 720]}}, "density_of_states": {"bin_width_cm-1": 40, "percent_of_modes": [4, 7, 18, 16, 14, 8, 4, 4, 3, 1, 0, 3, 3, 1, 2, 1, 0, 3], "percent_imaginary": 7.1}, "mean_frequency_cm-1": null, "zero_point_energy_meV_per_atom": null, "vibrational_entropy_J_per_K_mol_atoms": null, "isochoric_heat_capacity_J_per_K_mol_atoms": null}, "ground_state": {"method": "r²SCAN", "program": "our DFT code", "energy_above_hull_meV_per_atom": 6, "magnetic_order_without_4f_moments": "none"}, "notes_on_the_results": {"notes": ["There are imaginary modes at 4 of the 4 wavevectors that were calculated. The lowest calculated mode is 102i cm⁻¹ at q = (1/2, 1/2, 0). It has 81% of its kinetic energy on O and 14% on Ba. O moves furthest. So the crystal would distort at 0 K, unless zero-point motion prevents it. Heat can make such a structure stable, which harmonic phonons can't show.", "The sums over the modes don't count as values, since they need every mode to be real. With every imaginary mode, which is 7.1% of all, taken as a real one of the same size, the sums over the zone give a mean frequency of 203 cm⁻¹, a zero-point energy of 37.8 meV per atom, and at 298 K an entropy of 35.2 and a heat capacity of 22.3 J/(K·mol of atoms). The lowest gap in the spectrum runs from 376 to 458 cm⁻¹."]}, "run_times": {"this_property": ["Our DFT code, r²SCAN single point, 13 runs (12 atoms, 72 k-points): 11 to 29 s each on 4 vCPUs (AMD EPYC), summing to 5.3 min.", "Our DFT code, r²SCAN single point, 25 runs (24 atoms, 36 k-points): 13 to 19 s each on 16 vCPUs, summing to 6.5 min.", "Our DFT code, r²SCAN DFPT permittivity and Born charges with their ground state (12 atoms, 49 k-points, 128-point k-mesh for the field's response in a reduced basis, 576-point k-mesh for the sum of the electric susceptibility): 1.9 min on 16 vCPUs (AMD EPYC).", "phonopy, phonon spectrum and thermal properties from given force constants (12 atoms): 3 s on 4 vCPUs (AMD EPYC).", "phonopy, phonon density of states from given force constants (12 atoms): 2 s on 4 vCPUs (AMD EPYC).", "phonopy, phonon dispersion from given force constants (12 atoms): 2 s on 4 vCPUs (AMD EPYC).", "Together these used 2.6 vCPU-hours."]}}